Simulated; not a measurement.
{"formula": "RbTlZrS3", "space_group": "P2_1/m", "property": "spin–orbit splittings at the band edges", "method": {"name": "r²SCAN with spin–orbit coupling", "program": "dft", "known_error": "In our tests on 11 semiconductors with no atom heavier than tellurium, r²SCAN's split-off energies were typically 5% under the measured ones (in Carrier and Wei, arXiv:cond-mat/0403409), while its gaps are usually too narrow, and its spin splittings have had only one test against measurement (Sakano et al., arXiv:1205.3005)."}, "notes": ["The bands, and so the gap, were made self-consistent with spin–orbit coupling, with no atom moved.", "The crystal has an inversion, which with time reversal keeps every level twofold, so no band's spins are split.", "Coordinates of k are in the reciprocal axes of the conventional cell.", "The remaining notes are on the crystal's structure and ground state.", "The gap in r²SCAN+rVV10 is typically 20 to 30% too narrow, by our tests."], "structure": {"cell": {"a": 8.176, "b": 3.82, "c": 10.267, "beta": 97.42}, "sites": [["Rb", "2e", 0.0922, 0.25, 0.1702], ["Tl", "2e", 0.7499, 0.25, 0.4952], ["Zr", "2e", 0.4044, 0.25, 0.8343], ["S", "2e", 0.1445, 0.25, 0.6891], ["S", "2e", 0.4717, 0.25, 0.2874], ["S", "2e", 0.6871, 0.25, 0.0117]], "relaxed_in": "r²SCAN+rVV10", "starting_structure": "a calculated one, made by putting other elements into a structure from the Materials Project or the Crystallography Open Database and relaxing it with the learned potential PET-OMat"}, "values": {"r²SCAN_gap_without_the_coupling_eV": 1.49, "r²SCAN_gap_with_the_coupling_eV": 1.49, "valence_top_at": "zone-boundary point k = (0, 0, 0.5)", "conduction_bottom_at": "near k = (0.17, 0, −0.33)", "valence_spin_splitting_meV": 0, "valence_spin_splitting_coefficient_α_eV_Å": 0, "conduction_spin_splitting_meV": 0, "conduction_spin_splitting_coefficient_α_eV_Å": 0}, "ground_state": {"method": "r²SCAN+rVV10", "program": "dft", "energy_above_hull_meV_per_atom": 0, "magnetic_order": "none"}, "notes_on_the_results": {"notes": ["Without the coupling, neither edge is a threefold level that lies clear of the other bands, so no split-off energy is given."]}, "run_times": {"this_property": ["r²SCAN single point, 2 runs (12 atoms): 7 s (30 k-points) and 17 s (120 k-points) on 4 vCPUs (Intel Xeon).", "r²SCAN single point with band energies (12 atoms, 30 k-points, bands at 70 k-points): 5 s on 16 vCPUs (AMD EPYC).", "r²SCAN single point with band energies (12 atoms, 30 k-points, bands at 15 k-points): 10 s on 4 vCPUs (Intel Xeon).", "r²SCAN+SOC single point with band energies (12 atoms, 30 k-points, with a search for the band edges over many further k-points): 7 s on 16 vCPUs (AMD EPYC).", "Together these used 5.5 vCPU-minutes."]}}